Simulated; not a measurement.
{"formula": "CoBe4Ga", "space_group": "F-43m", "property": "refractive index and optical absorption", "method": {"name": "r²SCAN by independent particles, moved to HSE06's gap, without excitons, local fields, phonons or spin–orbit coupling", "program": "dft", "known_error": "In our tests on 54 crystals with direct gaps over 1.2 eV, it missed the refractive index measured below the gap by 3% on average, while Abbe numbers were about a quarter too high, and absorption near the edge was often only half the measured."}, "notes": ["The onsets share the error of HSE06's gap. In our tests on eight compounds of Cr, Fe, Co or Ni without moments, HSE06's gap was always wider than the measured one, by 0.5 to 2.3 eV, about as much as it lay above plain r²SCAN's.", "The remaining notes are on the crystal's structure and ground state.", "In an intermetallic compound, boride, carbide or silicide of a transition metal, the gap in r²SCAN can be too wide as well as too narrow."], "caution": "Some of these results are doubtful; see the notes after them.", "structure": {"cell": {"a": 5.946}, "sites": [["Co", "4a", 0, 0, 0], ["Be", "16e", 0.626, 0.626, 0.626], ["Ga", "4c", 0.25, 0.25, 0.25]], "relaxed_in": "r²SCAN", "starting_structure": "a calculated one from the Open Quantum Materials Database"}, "values": {"refractive_index_at_long_wavelengths": 5.27, "electronic_permittivity": 27.7, "refractive_index_at_589_nm": 4.38, "abbe_number": null, "onset_of_direct_absorption_at_1_per_μm_eV": 1.02, "onset_above_band_gap_eV": 0.91, "onset_of_direct_absorption_at_10_per_μm_eV": 1.13, "direct_absorption_at_589_nm_per_μm": 50, "efficiency_of_an_ideal_solar_cell_0.5_μm_thick_by_direct_absorption_percent": 0.1}, "ground_state": {"method": "r²SCAN", "program": "dft", "energy_above_hull_meV_per_atom": 0, "magnetic_order": "none"}, "notes_on_the_results": {"notes": ["Every transition is moved up by 0.24 eV, which makes the least direct gap 1.02 eV, as in HSE06. The band gap in HSE06 is 0.11 eV, and without phonons nothing is absorbed between the two.", "The transition across r²SCAN's least direct gap, at W, is allowed: its Kane energy 2|p|²/m is 2.85 eV, as a mean over polarisations.", "Up to 8 eV, the mean ε₂, smoothed by 0.1 eV, has peaks of 36 at 1.3 eV, 27 at 3.1 eV and 19 at 4.1 eV.", "Light of 589 nm lies above the direct gap, so the index there is the real part of a complex one, which we haven't tested and which can change fast with the wavelength. The index doesn't rise from 656 nm to 486, where it is 4.54 and 4.14, so it has no Abbe number.", "Sunlight (AM1.5G) offers 69.0 mA/cm² above the band gap of 0.11 eV, of which a film 500 nm thick on a mirror, with no reflection at its front, absorbs 47.0 by direct transitions. With only the radiative loss of a perfect absorber with that gap, a film's efficiency would be 0.1%. With so indirect a gap a real film also absorbs with a phonon's help, as silicon does, and could be far more efficient."]}, "run_times": {"this_property": ["HSE06 single point with band energies (6 atoms, 7×7×7 k-mesh, bands at 5 k-points): 13 s on 16 vCPUs (AMD EPYC).", "r²SCAN single point with independent-particle optics (6 atoms, 9×9×9 k-mesh, 39 bands, k·p interpolation between the k-points): 20 s on 4 vCPUs (Intel Xeon).", "r²SCAN single point with independent-particle optics (6 atoms, 9×9×9 k-mesh, 1 k-point for the optics, 13 empty bands): 7 s on 4 vCPUs (Intel Xeon).", "Together these used 5.3 vCPU-minutes."]}}